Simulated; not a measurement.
{"formula": "KIn2PuBr6", "space_group": "R3", "property": "effective masses", "method": {"name": "r²SCAN+rVV10 without spin–orbit coupling or phonons, as the bare bands' conductivity masses, averaged over each edge's carriers at 300 K", "program": "The DFT code and BoltzTraP2 26.3.1"}, "notes": ["A carrier's mass is the harmonic mean over directions.", "The distance to the next band is the least at one k-point, among the states within 0.1 eV of the edge.", "The masses are averaged over magnetic domains.", "A density-of-states mass is that of one band with both spins which would hold as many carriers.", "The moments are held in their order, which a real crystal may have lost at 300 K. Another order, even of nearly the same energy, can halve or double a heavy mass.", "Values are capped at 50 mₑ. A heavier mass is only rough, and the interpolation's noise can make it far too light.", "In reality an actinide's 5f bands are much changed by spin–orbit coupling and by correlation, which are left out, so the figures for any edge that is made of them are only a rough guide.", "Coordinates of k are in the reciprocal axes of the conventional cell.", "The remaining notes are on the crystal's structure and ground state.", "A partly filled 5f shell has several states in r²SCAN, and a calculation can end in one that is up to 0.1 eV per atom above the lowest, with another gap and another ranking of the magnetic orders.", "r²SCAN puts the filled 5f levels of plutonium too high and the empty ones too low, so the real gap may be much wider than r²SCAN's, as it was by 1.5 to 2 eV in our tests of three dioxides.", "With spin–orbit coupling a gap in r²SCAN+rVV10 is usually too narrow, so it needn't be nearer the real one than the gap without.", "r²SCAN+rVV10 can choose the wrong magnetic order, or give one to a crystal that really has none."], "caution": "Some of these results are doubtful; see the notes after them.", "structure": {"cell": {"a": 8.228, "c": 18.796}, "sites": [["K", "3a", 0, 0, 0], ["In", "3a", 0, 0, 0.2239], ["In", "3a", 0, 0, 0.7405], ["Pu", "3a", 0, 0, 0.5174], ["Br", "9b", 0.0062, 0.7347, 0.6163], ["Br", "9b", 0.0687, 0.3379, 0.1086]], "relaxed_in": "r²SCAN+rVV10", "starting_structure": "a calculated one from the Alexandria database"}, "values": {"electron_mass_mₑ": "over 50", "electron_masses_by_direction_mₑ": {"in the ab plane": "over 50", "along c": "over 50"}, "electron_density_of_states_mass_mₑ": 18, "effective_density_of_conduction_states_at_300_K_per_cm3": 1.9e+21, "conduction_bottom_at": "zone-boundary point k = (0.5, 0, 0.5)", "distance_to_the_next_conduction_band_of_its_spin_eV": 0.01, "distance_to_the_conduction_bottom_of_the_other_spin_eV": 1.66, "hole_mass_mₑ": "over 50", "hole_masses_by_direction_mₑ": {"in the ab plane": "over 50", "along c": "over 50"}, "hole_density_of_states_mass_mₑ": 18, "effective_density_of_valence_states_at_300_K_per_cm3": 1.9e+21, "valence_top_at": "Γ", "distance_to_the_next_valence_band_of_its_spin_eV": 0.15, "distance_to_the_valence_top_of_the_other_spin_eV": 0.66}, "ground_state": {"method": "r²SCAN+rVV10", "program": "dft", "energy_above_hull_meV_per_atom": 62, "magnetic_order": "ferromagnetic", "kind_of_order_is_decided_in_this_method": false}, "notes_on_the_results": {"notes": ["Electrons, whose edge lies at the zone-boundary point k = (0.5, 0, 0.5): 150 mₑ in the ab plane and 130 along c, with a harmonic mean of 140. Their density-of-states mass, that of one band with both spins which would hold as many carriers as all their valleys do, is 18.2 mₑ. At the edge's own wavevector, the next band of its spin lies 0.06 eV higher. Among the states within 0.1 eV of the edge, that vertical distance falls to about 0.01 eV. The other spin's edge lies about 1.66 eV higher.", "Holes, whose edge lies at Γ: 530 mₑ in the ab plane and 2000 along c, with a harmonic mean of 700. Their density-of-states mass, that of one band with both spins which would hold as many carriers as all their valleys do, is 17.7 mₑ. At the edge's own wavevector, the next band of its spin lies 0.15 eV lower. Among the states within 0.1 eV of the edge, that vertical distance is no smaller. The other spin's edge lies about 0.66 eV lower.", "The gap of these bands, 1.09 eV, is well under HSE06's, 2.87, so their edges may be other states than the real ones, or have other shapes.", "The remaining notes are on the crystal's structure and ground state.", "The crystal's relaxation moved far from the starting structure.", "The ground state's moments on plutonium are the spins alone, without the orbital moments that spin–orbit coupling brings. The real moments on plutonium, and their order, may be quite different, or they may vanish.", "The magnetic order is undecided, since the lowest states are too close to rank with confidence.", "A distortion to a lower symmetry strains the crystal by up to 0.3% and shifts atoms by up to 0.05 Å, which is averaged out in the structure that is given."], "on_the_method": {"known_error": "We have no test on magnets or on bands as narrow as its electrons' and holes', whose masses depend strongly on the functional, and whose real carriers often hop as small polarons."}}, "run_times": {"this_property": ["r²SCAN+rVV10 single point with band energies, 4 runs (10 atoms, 5×5×5 k-mesh, spin-polarised): from 3.7 min (bands at 76 k-points) to 8.8 min (bands at 320 k-points) on 16 vCPUs, summing to 23 min.", "BoltzTraP2, band interpolation and Boltzmann transport (10 atoms, 6 bands, 83 irreducible k-points): 4 s on 4 vCPUs (AMD EPYC).", "Together these used 6.2 vCPU-hours."]}}